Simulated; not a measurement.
{"formula": "Ti5Zn", "space_group": "P-62m", "property": "orbital make-up of the electronic states", "method": {"name": "r²SCAN, with Löwdin's projections of the states", "program": "our DFT code", "known_error": "In our tests on 61 crystals, our DFT code and VASP agreed within 0.05 eV on a centre and 1 point on a share nine times in ten, but another choice of orbitals often changes a share by 10 to 60% of itself, and typically moves a centre by 0.1 eV, or by 0.3 for an early metal's d and 0.7 for a metal's p."}, "notes": ["Our DFT code projects the states on free atoms' orbitals, made orthogonal by Löwdin's method, and our own script averages over energy, so counts and shares are approximate.", "A shell's centre is the mean energy of the middle 80% of its filled states, over all its element's atoms, and its marks are the means around their 10% and 90% points. Its count includes its share of the bonds, so a formally empty shell has one too.", "In our tests against measurement (in arXiv:1505.05245 and arXiv:2007.11150), r²SCAN put the d states of Zn and Cd 1.6 to 3.2 eV too high.", "Energies are from the Fermi level, and states are counted down to −17 eV. A shell may have gaps between its marks, so its centre is a mean and needn't be a level. Weight in a distant band can pull a mark far out, and the centre too.", "Densities of states are of both spins, and are converged to about 5%, except beside narrow peaks and in dips. Those at the Fermi level are averaged over about 0.1 eV, so beside a steep edge they take in its tail.", "The rest of the states lies in shells that aren't named, such as most elements' outer s, or in no orbital, as between the atoms. Most metals' empty p shells aren't projected on, so their neighbours' counts and shares take in part of that weight."], "caution": "The crystal's structure or ground state is in some doubt; see the notes after the results.", "values": {"filled_shells": {"Ti 3d": {"electrons_per_atom": 3.0, "centre_eV": -1.13, "lower_mark_eV": -2.7, "upper_mark_eV": -0.3}, "Zn 3d": {"electrons_per_atom": 9.9, "centre_eV": -6.91, "lower_mark_eV": -7.0, "upper_mark_eV": -6.9}}, "states_at_the_fermi_level_per_eV_per_atom": 0.49, "mean_states_per_eV_per_atom_in_ranges_from_the_fermi_level": {"−1.5 to 0 eV": 1.27, "−0.3 to 0 eV": 1.17, "0 to 0.3 eV": 0.69, "0 to 1.5 eV": 1.36}, "shares_at_the_fermi_level_percent": {"Ti 3d": 85, "the rest": 15}, "states_at_the_fermi_level_per_eV_per_atom_of_its_element": {"Ti 3d": 0.5, "Zn 3d": 0.011}}, "structure": {"cell": {"a": 4.982, "c": 4.64}, "sites": [["Ti", "2c", "1/3", "2/3", 0], ["Ti", "3g", 0.3183, 0, 0.5], ["Zn", "1a", 0, 0, 0]], "relaxed_in": "r²SCAN", "starting_structure": "a calculated one from the Open Quantum Materials Database"}, "ground_state": {"method": "r²SCAN", "program": "our DFT code", "energy_above_hull_meV_per_atom": 57, "magnetic_order": "ferromagnetic", "kind_of_order_is_decided_in_this_method": false}, "notes_on_the_results": {"notes": ["Within 1.5 eV of the Fermi level the density of states, per eV and atom and averaged over about 0.1 eV, is highest (2.03) at +1.40 eV. Within 1.5 eV of the Fermi level it is lowest (0.46) at +0.05 eV.", "The remaining notes are on the crystal's structure and ground state.", "The magnetic order is undecided, since the lowest states are too close to rank with confidence. DFT often gives a metal weak moments that the real one lacks, so this one's may not be real."]}, "run_times": {"this_property": ["Our DFT code, r²SCAN single point with density of states (6 atoms, 8×8×8 k-mesh, 3,150-point k-mesh for the density of states, spin-polarised): 24 s on 16 vCPUs (AMD EPYC)."]}}